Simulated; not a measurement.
{"formula": "NiIrTeO6", "space_group": "P-31c", "property": "a calculation that gave no result", "of": {"calculation": "magnetocrystalline anisotropy", "settings": {"functional": "r2SCAN", "self-consistent": false}}, "method": {"name": "magnetocrystalline anisotropy, for the crystal as relaxed in r²SCAN+U (U = 2.4 eV on Ni)", "program": "dft"}, "notes": ["The remaining notes are on the crystal's structure and ground state.", "The magnetic orders were compared without spin–orbit coupling, which is strong on Ir, and can change which is lowest.", "r²SCAN+U can choose the wrong magnetic order, or give one to a crystal that really has none."], "caution": "The crystal's structure or ground state is in some doubt; see the notes after the results.", "structure": {"cell": {"a": 5.147, "c": 8.687}, "sites": [["Ni", "2b", 0, 0, 0], ["Ir", "2c", "1/3", "2/3", 0.25], ["Te", "2d", "2/3", "1/3", 0.25], ["O", "12i", 0.0052, 0.349, 0.6311]], "relaxed_in": "r²SCAN+U (U = 2.4 eV on Ni)", "starting_structure": "a calculated one from the Alexandria database"}, "ground_state": {"method": "r²SCAN+U", "program": "dft", "energy_above_hull_meV_per_atom": 91, "magnetic_order": "ferrimagnetic", "kind_of_order_is_decided_in_this_method": false}, "notes_on_the_results": {"notes": ["The anisotropy is not settled, since the spins' response to spin–orbit coupling comes out unstable. An unstable response may be the method's fault, or the calculated collinear order may be no minimum.", "The remaining notes are on the crystal's structure and ground state.", "The magnetic order is undecided, since the lowest states are too close to rank with confidence.", "The Ir ions lie on a symmetry axis and, by a rough count from the net moment, may have their d level partly filled. Uniform strains that split it led to no clearly lower state, but no run started from a Jahn–Teller distortion that alternates from ion to ion. So r²SCAN+U could have missed a gap that needs such a distortion, or an order of the orbitals or charges.", "The crystal comes out as a metal with its U, which suits insulators: a U favours moments, and an order of charges or orbitals that would open a gap can be missed.", "Spin–orbit coupling takes the ground state's density of states at the Fermi level from 0.31 to 0.41 per eV per atom."]}, "run_times": {"this_calculation": ["r²SCAN single point with force-theorem magnetic anisotropy, stopped by an error, 3 runs (18 atoms, 245 k-points, spin-polarised): 35 to 89 s each on 16 vCPUs, summing to 3.1 min."]}}